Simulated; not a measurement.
{"formula": "MoP5O15", "space_group": "P2_1/m", "property": "electric field gradients and quadrupole couplings", "method": {"name": "r²SCAN+U+rVV10 (U = 2.7 eV on Mo)", "program": "dft", "known_error": "In our tests on 74 crystals, none a known magnet or with a U, 83 quadrupole couplings lay typically 10% from the measured ones, but small ones can be far off, and in four salts with nearly degenerate d orbitals Fe's Mössbauer splittings were mostly 1.6 to 3 times too large."}, "notes": ["The gradients are for atoms at rest. Vzz is the tensor's principal value of largest size. A coupling is the size of eQVzz/h, for the isotope's tabulated quadrupole moment Q (Stone, IAEA, INDC(NDS)-0833, 2021). A site's number counts its element's sites in the structure's order.", "The gradients are those of the magnetic state, whose order, uneven filling of the orbitals or slight distortion can give a site a gradient or an asymmetry that the structure's symmetry forbids. Where it makes a site's atoms differ, the largest is given. An NQR line leaves out the hyperfine field of that order, which would split it.", "The remaining notes are on the crystal's structure and ground state.", "r²SCAN+U+rVV10 can choose the wrong magnetic order, or give one to a crystal that really has none."], "caution": "Some of these results are doubtful; see the notes after them.", "structure": {"cell": {"a": 5.188, "b": 13.663, "c": 8.725, "beta": 104.61}, "sites": [["Mo", "2a", 0, 0, 0], ["P", "2e", 0.0311, 0.25, 0.4834], ["P", "4f", 0.1552, 0.0743, 0.6747], ["P", "4f", 0.502, 0.1421, 0.9805], ["O", "2e", 0.3089, 0.25, 0.4609], ["O", "2e", 0.4526, 0.25, 0.0311], ["O", "2e", 0.8487, 0.25, 0.3198], ["O", "4f", 0.0148, 0.5302, 0.2224], ["O", "4f", 0.0281, 0.6617, 0.4134], ["O", "4f", 0.201, 0.6259, 0.9867], ["O", "4f", 0.28, 0.012, 0.5803], ["O", "4f", 0.3581, 0.0753, 0.0667], ["O", "4f", 0.3806, 0.1411, 0.7974]], "relaxed_in": "r²SCAN+U+rVV10 (U = 2.7 eV on Mo)", "starting_structure": "a calculated one from the Alexandria database"}, "values": {"sites": {"Mo": {"Vzz_1e21_V_per_m2": 10.4, "asymmetry": 1.0, "isotope": "95Mo", "quadrupole_coupling_size_MHz": 5.53, "highest_NQR_line_MHz": 1.47}, "P1": {"Vzz_1e21_V_per_m2": -4.7, "asymmetry": 0.88}, "P2": {"Vzz_1e21_V_per_m2": -9.02, "asymmetry": 0.59}, "P3": {"Vzz_1e21_V_per_m2": -4.88, "asymmetry": 0.75}, "O1": {"Vzz_1e21_V_per_m2": -12.5, "asymmetry": 0.82, "Vzz_axis": "along b", "isotope": "17O", "quadrupole_coupling_size_MHz": 7.74, "highest_NQR_line_MHz": 2.11}, "O2": {"Vzz_1e21_V_per_m2": 14.3, "asymmetry": 0.36, "Vzz_axis": "along b", "isotope": "17O", "quadrupole_coupling_size_MHz": 8.84, "highest_NQR_line_MHz": 2.59}, "O3": {"Vzz_1e21_V_per_m2": -12.9, "asymmetry": 0.82, "Vzz_axis": "along b", "isotope": "17O", "quadrupole_coupling_size_MHz": 7.96, "highest_NQR_line_MHz": 2.17}, "O4": {"Vzz_1e21_V_per_m2": 9.73, "asymmetry": 0.17, "Vzz_axis": "towards a neighbouring P", "isotope": "17O", "quadrupole_coupling_size_MHz": 6.02, "highest_NQR_line_MHz": 1.8}, "O5": {"Vzz_1e21_V_per_m2": 13.7, "asymmetry": 0.5, "Vzz_axis": "at 25° to its shortest bond (to P)", "isotope": "17O", "quadrupole_coupling_size_MHz": 8.46, "highest_NQR_line_MHz": 2.43}, "O6": {"Vzz_1e21_V_per_m2": 9.46, "asymmetry": 0.22, "Vzz_axis": "at 14° to its shortest bond (to P)", "isotope": "17O", "quadrupole_coupling_size_MHz": 5.86, "highest_NQR_line_MHz": 1.74}, "O7": {"Vzz_1e21_V_per_m2": 6.94, "asymmetry": 0.14, "Vzz_axis": "towards a neighbouring P", "isotope": "17O", "quadrupole_coupling_size_MHz": 4.29, "highest_NQR_line_MHz": 1.28}, "O8": {"Vzz_1e21_V_per_m2": 9.84, "asymmetry": 0.28, "Vzz_axis": "at 13° to its shortest bond (to P)", "isotope": "17O", "quadrupole_coupling_size_MHz": 6.09, "highest_NQR_line_MHz": 1.8}, "O9": {"Vzz_1e21_V_per_m2": 13.6, "asymmetry": 0.39, "Vzz_axis": "at 22° to its shortest bond (to P)", "isotope": "17O", "quadrupole_coupling_size_MHz": 8.41, "highest_NQR_line_MHz": 2.45}}}, "ground_state": {"method": "r²SCAN+U+rVV10", "program": "dft", "energy_above_hull_meV_per_atom": 112, "magnetic_order": "ferrimagnetic", "kind_of_order_is_decided_in_this_method": false}, "notes_on_the_results": {"notes": ["By Löwdin's projections, O2's p orbital along the axis of Vzz holds 1.47 electrons, and the two across it 1.81 each on average; O5's p orbital along the axis of Vzz holds 1.48 electrons, and the two across it 1.80 each on average; O9's p orbital along the axis of Vzz holds 1.48 electrons, and the two across it 1.81 each on average. These counts move charge from anions to cations, so they compare only between sites with like neighbours, and to about 0.03 electron. In our tests such counts followed large changes of a gradient, but not always those of about 10%.", "Where the asymmetry is near 1, Vzz's sign and axis say little.", "The remaining notes are on the crystal's structure and ground state.", "The magnetic order is undecided, since the lowest states are too close to rank with confidence.", "The electrons with a U may settle in several states, and this is the lowest that a search found in this cell.", "The gap in r²SCAN+U+rVV10 may be too narrow, but a U on Mo or W can also open a gap in a crystal that is really a metal."]}, "run_times": {"this_property": ["r²SCAN+U+rVV10 single point with electric field gradients (42 atoms, 80 k-points, spin-polarised): 2.8 min on 16 vCPUs (Intel Xeon).", "r²SCAN+U+rVV10 single point (42 atoms, 80 k-points, spin-polarised): 75 s on 16 vCPUs (AMD EPYC).", "Together these used 64 vCPU-minutes."]}}